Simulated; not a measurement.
{"formula": "TiNb5Ir2", "space_group": "P-4m2", "property": "surface energy and work function", "of": {"face": "(1 1 0)", "terminations": ["2 Nb, with 2 Ir at 0.90 Å beneath it as cut", "TiNb, with 2 Nb at 0.91 Å beneath it as cut"]}, "method": {"name": "r²SCAN on a slab", "program": "dft", "known_error": "In our r²SCAN tests, work functions were 0.2 eV too low on average and up to 0.7 (37 faces of 16 crystals), and five elements' mean surface energies within 21% of measurement; compounds' are untested."}, "notes": ["The surface stress is rough: in our test on one face of a metal, it went from 0.8 to 1.9 N/m with the mesh and the thickness.", "The cut breaks 27.0 Nb–Nb (2.57 to 3.16 Å), 16.2 Nb–Ir (2.86 to 2.87 Å), 10.8 Ti–Nb (3.13 Å) and 5.4 Ti–Ir (2.87 Å) bonds per nm², for the two new faces together.", "The slab's two sides differ, so its energy and stress are their means, and any pair of numbers is in the order of the terminations.", "The slab is bare and stoichiometric. A learned potential (PET-OMat) chose its cut and starting positions, from which r²SCAN relaxed it, with its middle held. A reconstruction may have been missed, and no other thickness was tried.", "The values leave out spin–orbit coupling."], "values": {"mean_surface_energy_J_per_m2": 2.88, "work_function_eV": [3.77, 3.88], "mean_tensile_surface_stress_averaged_over_directions_N_per_m": 2.2, "outer_atoms_move_out_from_slab_middle_A": [{"Nb": -0.14}, {"Ti": -0.23, "Nb": -0.29}]}, "structure": {"cell": {"a": 5.129, "c": 5.108}, "sites": [["Ti", "1a", 0, 0, 0], ["Nb", "1d", 0, 0, 0.5], ["Nb", "4k", 0.2494, 0.5, 0.2464], ["Ir", "2g", 0, 0.5, 0.7494]], "relaxed_in": "r²SCAN", "starting_structure": "a calculated one from the Open Quantum Materials Database", "slab": {"atoms": 24, "thickness_A": 10.9, "surface_cell": {"a": 5.11, "b": 7.25, "gamma": 90.0}}}, "ground_state": {"method": "r²SCAN", "program": "dft", "energy_above_hull_meV_per_atom": 0, "magnetic_order": "none"}, "notes_on_the_results": {"notes": ["Another cut of this face gives 2.84 J/m²."]}, "run_times": {"this_property": ["The learned potential PET-OMat, first guess at the structure, which DFT may not use (8 atoms): 11 s on 4 vCPUs (AMD EPYC).", "The learned potential PET-OMat, screening and relaxations of candidate slabs, 3 runs (at most 112 atoms): from 40 s (1 face) to 2.3 min (12 faces) on 16 vCPUs, summing to 3.7 min.", "r²SCAN relaxation in a fixed cell, 6 runs (cell with vacuum): from 43 s (48 atoms, 25 k-points, 6 steps) to 4.6 min (48 atoms, 24 k-points, 7 steps) on 16 vCPUs, summing to 12 min.", "r²SCAN single point, 8 runs: from 35 s (16 atoms, 832 k-points) to 2.6 min (24 atoms, 88 k-points, cell with vacuum) on 16 vCPUs, summing to 12 min.", "r²SCAN single point, 3 runs (8 atoms): from 37 s (1,573 k-points) to 60 s (1,584 k-points) on 4 vCPUs, summing to 2.6 min.", "Together these used 7.7 vCPU-hours.", "These runs were for 6 cuts of its faces together."]}}